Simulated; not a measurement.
{"formula": "Mg5CuIn4", "space_group": "P4/mmm", "property": "electric field gradients and quadrupole couplings", "method": {"name": "r²SCAN", "program": "dft", "known_error": "In our tests on 74 crystals, 83 quadrupole couplings of various elements lay typically 10% from the measured ones, and within 25% four times in five, though small ones can be far off."}, "notes": ["The gradients are for atoms at rest. Vzz is the tensor's principal value of largest size. A coupling is the size of eQVzz/h, for the isotope's tabulated quadrupole moment Q (Stone, IAEA, INDC(NDS)-0833, 2021). A site's number counts its element's sites in the structure's order.", "Spin–orbit coupling is left out, which can move the gradients at and beside In. In our tests it moved some heavy elements' by next to nothing, and Bi's in Bi₂Se₃ by over half."], "structure": {"cell": {"a": 3.216, "c": 20.479}, "sites": [["Mg", "1a", 0, 0, 0], ["Mg", "2g", 0, 0, 0.2149], ["Mg", "2g", 0, 0, 0.4269], ["Cu", "1d", 0.5, 0.5, 0.5], ["In", "2h", 0.5, 0.5, 0.1071], ["In", "2h", 0.5, 0.5, 0.3201]], "relaxed_in": "r²SCAN", "starting_structure": "a calculated one from the Alexandria database"}, "values": {"sites": {"Mg1": {"Vzz_1e21_V_per_m2": 0.15, "asymmetry": 0.0, "isotope": "25Mg", "quadrupole_coupling_size_MHz": 0.738, "highest_NQR_line_MHz": 0.221}, "Mg2": {"Vzz_1e21_V_per_m2": 0.2, "asymmetry": 0.0, "isotope": "25Mg", "quadrupole_coupling_size_MHz": 0.978, "highest_NQR_line_MHz": 0.294}, "Mg3": {"Vzz_1e21_V_per_m2": 0.32, "asymmetry": 0.0, "isotope": "25Mg", "quadrupole_coupling_size_MHz": 1.54, "highest_NQR_line_MHz": 0.463}, "Cu": {"Vzz_1e21_V_per_m2": 2.03, "asymmetry": 0.0, "Vzz_axis": "along c", "isotope": "63Cu", "quadrupole_coupling_size_MHz": 10.8, "highest_NQR_line_MHz": 5.41}, "In1": {"Vzz_1e21_V_per_m2": -3.72, "asymmetry": 0.0, "isotope": "115In", "quadrupole_coupling_size_MHz": 69.5, "highest_NQR_line_MHz": 11.6}, "In2": {"Vzz_1e21_V_per_m2": -2.75, "asymmetry": 0.0, "isotope": "115In", "quadrupole_coupling_size_MHz": 51.4, "highest_NQR_line_MHz": 8.56}}}, "ground_state": {"method": "r²SCAN", "program": "dft", "energy_above_hull_meV_per_atom": 22, "magnetic_order": "none"}, "notes_on_the_results": {"notes": ["By Löwdin's projections, Cu's d orbitals hold 9.86 electrons, and dxy + dx²−y² − (dxz + dyz)/2 − dz² is 0.00, with z along the axis of Vzz. These counts move charge from anions to cations, so they compare only between sites with like neighbours, and to about 0.03 electron. A positive imbalance makes Vzz more positive, but uneven p orbitals, which aren't counted, often outweigh it.", "At Mg1, Mg2, Mg3, In1 and In2, a coarser mesh of k-points may change the gradient by up to a quarter, or by 0.04 × 10²¹ V/m² where it is small."]}, "run_times": {"this_property": ["r²SCAN single point with electric field gradients, 2 runs (10 atoms): 8 s (900 k-points) and 14 s (1,944 k-points) on 16 vCPUs (AMD EPYC).", "r²SCAN single point (10 atoms, 484 k-points): 21 s on 4 vCPUs (AMD EPYC).", "Together these used 7.3 vCPU-minutes."]}}